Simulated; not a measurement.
{"formula": "CuZn4Al", "space_group": "Fmmm", "property": "electric field gradients and quadrupole couplings", "method": {"name": "r²SCAN", "program": "dft", "known_error": "In our tests on 74 crystals, 83 quadrupole couplings of various elements lay typically 10% from the measured ones, and within 25% four times in five, though small ones can be far off."}, "caution": "Some of these results are doubtful; see the notes after them.", "values": {"sites": null}, "structure": {"cell": {"a": 8.506, "b": 8.919, "c": 9.478}, "sites": [["Cu", "8f", 0.25, 0.25, 0.25], ["Zn", "16m", 0, 0.1457, 0.1431], ["Zn", "16n", 0.1582, 0, 0.3622], ["Al", "8e", 0.25, 0.25, 0]], "relaxed_in": "r²SCAN", "starting_structure": "a calculated one from the Alexandria database"}, "ground_state": {"method": "r²SCAN", "program": "dft", "energy_above_hull_meV_per_atom": 79, "magnetic_order": "none"}, "notes_on_the_results": {"notes": ["The gradients are for atoms at rest. Vzz is the tensor's principal value of largest size, in 10²¹ V/m², and η its asymmetry. C_Q is the size of eQVzz/h, for ⁶³Cu, which has spin 3/2 and Q = −220 mb (Stone, IAEA, INDC(NDS)-0833, 2021). A site's number counts its element's sites in the structure's order. None is given as a value, since a gradient at Cu didn't settle.", "The gradient at Cu didn't settle, since its Vzz of about −0.32 changes by 0.08 on a coarser mesh of k-points.", "Vzz at other sites: Zn1 +2.66, Zn2 +4.50, Al −3.09.", "At another element's site that isn't called unsure, a coarser mesh of k-points may change the gradient by up to a quarter, or by 0.04 × 10²¹ V/m² where it is small."]}, "run_times": {"this_property": ["r²SCAN single point with electric field gradients, 2 runs (12 atoms): 7 s (8×8×8 k-mesh) and 25 s (1,024 k-points) on 16 vCPUs."]}}